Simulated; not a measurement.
{"formula": "AgAu5Si", "space_group": "P4/mmm", "property": "plasma frequency and Fermi velocity", "method": {"name": "r²SCAN", "program": "The DFT code and BoltzTraP2 26.3.1", "known_error": "In our tests on 28 metals, its plasma frequencies missed the measured ones by 13% in the median and were mostly too high, most of all in the magnets Fe and FeSn, at 1.7 and 2.6 times the measured."}, "notes": ["BoltzTraP2 interpolated the bands from 390 irreducible k-points. The sums over the Fermi surface are at 300 K, without spin–orbit coupling. The plasma frequency is Drude's, unscreened. All electrons are taken to have one mean free path λ, which isn't calculated. Correlations that make electrons heavier are left out."], "structure": {"cell": {"a": 4.181, "c": 7.03}, "sites": [["Ag", "1a", 0, 0, 0], ["Au", "1c", 0.5, 0.5, 0], ["Au", "4i", 0, 0.5, 0.2918], ["Si", "1d", 0.5, 0.5, 0.5]], "relaxed_in": "r²SCAN", "starting_structure": "a calculated one from the Open Quantum Materials Database"}, "values": {"plasma_frequency_eV": 7.21, "rms_fermi_velocity_1e5_m_per_s": 11.2, "resistivity_times_mean_free_path_1e-16_ohm_m2": 11.0, "lowest_plasma_frequency_eV": 7.2, "highest_plasma_frequency_eV": 7.22, "resistivity_times_mean_free_path_along_best_axis_1e-16_ohm_m2": 10.9, "resistivity_times_mean_free_path_along_worst_axis_1e-16_ohm_m2": 11.2}, "ground_state": {"method": "r²SCAN", "program": "dft", "energy_above_hull_meV_per_atom": 6, "magnetic_order": "none"}, "notes_on_the_results": {"notes": ["The plasma frequency is 7.20 eV in the ab plane and 7.22 along c, with a root mean square of 7.21. On their own k-mesh, these sums have 0.28 states per eV and atom at the Fermi level.", "The resistivity times λ is 10.9 × 10⁻¹⁶ Ω m² in the ab plane and 11.2 along c, with a harmonic mean of 11.0."]}, "run_times": {"this_property": ["r²SCAN single point with band energies, 2 runs (7 atoms, 384 k-points): 13 s (bands at 72 k-points) and 16 s (bands at 168 k-points) on 4 vCPUs (AMD EPYC).", "r²SCAN single point with band energies, 3 runs (7 atoms, 384 k-points): from 13 s (bands at 320 k-points) to 14 s (bands at 390 k-points) on 16 vCPUs (AMD EPYC), summing to 41 s.", "BoltzTraP2, band interpolation and Boltzmann transport, 3 runs (7 atoms, 5 bands): from 11 s (72 irreducible k-points) to 15 s (168 irreducible k-points) on 4 vCPUs (AMD EPYC), summing to 40 s.", "Together these used 16 vCPU-minutes."]}}